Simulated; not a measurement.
{"formula": "Ta5Pt3", "space_group": "Cmmm", "property": "electric field gradients and quadrupole couplings", "method": {"name": "r²SCAN", "program": "dft", "known_error": "These runs use's own PAW data, which differ from the ground state's."}, "notes": ["The gradients are for atoms at rest. Vzz is the tensor's principal value of largest size. A coupling is the size of eQVzz/h, for the isotope's tabulated quadrupole moment Q (Stone, IAEA, INDC(NDS)-0833, 2021). A site's number counts its element's sites in the structure's order.", "Spin–orbit coupling is left out, which can move the gradients at and beside Ta and Pt. In our tests it moved some heavy elements' by next to nothing, and Bi's in Bi₂Se₃ by over half."], "caution": "Some of these results are doubtful; see the notes after them.", "values": {"sites": {"Ta1": {"Vzz_1e21_V_per_m2": -8.9, "asymmetry": 0.11, "isotope": "181Ta", "quadrupole_coupling_size_MHz": 682, "highest_NQR_line_MHz": 146}, "Ta2": {"Vzz_1e21_V_per_m2": -5.75, "asymmetry": 0.01, "isotope": "181Ta", "quadrupole_coupling_size_MHz": 441, "highest_NQR_line_MHz": 94.4}, "Ta3": {"Vzz_1e21_V_per_m2": -5.29, "asymmetry": 0.16, "isotope": "181Ta", "quadrupole_coupling_size_MHz": 405, "highest_NQR_line_MHz": 86.6}, "Pt1": {"Vzz_1e21_V_per_m2": -9.32, "asymmetry": 0.56, "Vzz_axis": "along b"}, "Pt2": {"Vzz_1e21_V_per_m2": -10.5, "asymmetry": 0.09, "Vzz_axis": "along b"}}}, "structure": {"cell": {"a": 7.716, "b": 8.424, "c": 4.121}, "sites": [["Ta", "2a", 0, 0, 0], ["Ta", "4e", 0.25, 0.25, 0], ["Ta", "4j", 0, 0.2706, 0.5], ["Pt", "2b", 0.5, 0, 0], ["Pt", "4h", 0.2429, 0, 0.5]], "relaxed_in": "r²SCAN", "starting_structure": "a calculated one from the Alexandria database"}, "ground_state": {"method": "r²SCAN", "program": "dft", "energy_above_hull_meV_per_atom": 80, "magnetic_order": "none"}, "notes_on_the_results": {"notes": ["By Löwdin's projections in the DFT code, Pt1's d orbitals hold 8.84 electrons, and dxy + dx²−y² − (dxz + dyz)/2 − dz² is +0.02, with z along the axis of Vzz; Pt2's d orbitals hold 8.79 electrons, and dxy + dx²−y² − (dxz + dyz)/2 − dz² is +0.03, with z along the axis of Vzz. These counts move charge from anions to cations, so they compare only between sites with like neighbours, and to about 0.03 electron. A positive imbalance makes Vzz more positive, but uneven p orbitals, which aren't counted, often outweigh it.", "The gradient at Pt1 and Pt2 is what is left of large parts that cancel.", "At Ta1, Ta2 and Ta3, a coarser mesh of k-points may change the gradient by up to a quarter, or by 0.04 × 10²¹ V/m² where it is small.", "We haven't compared a gradient at Pt1 and Pt2 with measurement, so the known error doesn't cover it."]}, "run_times": {"this_property": ["r²SCAN single point with electric field gradients (8 atoms, 3,072 k-points): 3.7 min on 4 vCPUs (Intel Xeon).", "r²SCAN single point with electric field gradients on a coarser k-mesh as a check (8 atoms, 1,458 k-points): 92 s on 4 vCPUs (Intel Xeon).", "r²SCAN single point (8 atoms, 700 k-points): 29 s on 4 vCPUs (AMD EPYC).", "Together these used 23 vCPU-minutes."]}}